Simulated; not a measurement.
{"material": "amorphous Sb₄₈Te₅₂", "family": "infrared chalcogenide glasses", "design": {"base": "Sb", "second": "Te", "second_percent": 52, "third": null, "third_percent": 0, "fourth": null, "fourth_percent": 0}, "nominal_atomic_percent": {"Sb": 48.0, "Te": 52.0}, "method": "One cell of this glass, which learned potentials quenched from the melt and DFT then relaxed. One cell's values scatter about the glass's. The melts were cooled under a load, which was chosen to bring six trial glasses near their measured densities. So fast a quench leaves more disorder than a real glass has, and the composition may really crystallise or unmix. VASP then calculated the cells in r²SCAN+rVV10 at one k-point, without spin. A cell counts as relaxed if no force is over 0.15 eV/Å. A learned potential proposes how the ions follow a strain or a field, and directions in which it slides are pinned. That can leave one cell's modulus a fifth too high. The moduli are Voigt's averages, an upper bound. Neighbours are counted within 0.4 Å of the sum of their covalent radii but not across four-membered rings, and their means are over the atoms. The mean bond length averages each kind of bond's median. The formation energy is from the elements' crystals and molecules, whose runs had their own cutoff and k-meshes, with no correction. The electrons' responses are plain r²SCAN's. The spectrum is of independent electrons on a finer mesh, with the empty bands raised by HSE06's shift. Tauc's line is fitted where α is 100,000 to 400,000 per cm. The index is at 1550 nm, from that spectrum alone. The index leaves out the defects' absorption, below the Tauc gap or under 0.25 eV in r²SCAN. A nearly gapless cell's index can be a fifth from the others'.", "check_against_measurements": {"summary": "Against measurements on chalcogenide films and glasses, this method's mean error, and its root-mean-square error in a change, were: density 3% low and 4% (32 cases, and 1 with no value); Young's modulus 14% low and 20% (32 cases); index 7% high and 11% (18 cases); dielectric constant κ 4% high and 24% (8 cases, and 2 with no value); Tauc gap 22% low and 29% (27 cases). Over amorphous materials of all sorts, they were 1% high and 2% for 50 bond lengths, and 1% high and 13% for 53 coordination numbers. Between like materials the Tauc gap did no better than predicting no change. There were too few cases to judge dielectric constant κ. No formation energy or thermal conductivity was compared.", "properties": {"density": {"bar": "met", "least_change_taken_as_resolved": "10%"}, "Young's modulus": {"bar": "missed, with an error in a change of 20%, against a bar of 13% and 44% for predicting no change", "least_change_taken_as_resolved": "22%"}, "refractive index": {"bar": "missed, with an error in a change of 11%, against a bar of 3.5% and 22% for predicting no change", "least_change_taken_as_resolved": "13%"}, "mean bond length": {"bar": "missed, with an error in a change of 2.7% among films, against a bar of 2% and 22% for predicting no change", "least_change_taken_as_resolved": "4%"}, "mean coordination number": {"bar": "missed, with an error in a change of 13% (15% among films), against a bar of 10% and 69% for predicting no change", "least_change_taken_as_resolved": "17%"}}, "failed": {"Tauc gap, between like materials": "an error in a change of 29%, against a bar of 9% and 24% for predicting no change"}}, "atoms_in_the_cell": {"Sb": 48, "Te": 52}, "density_g_per_cm3": 5.895, "youngs_modulus_gpa": 22.317, "mean_coordination": 2.86, "mean_bond_length_angstrom": 2.91, "formation_energy_ev_per_atom": 0.017, "bulk_modulus_gpa": 18.97, "shear_modulus_gpa": 8.558, "failures": [], "structure_from_the_learned_potential": {"cubic_cell_side_angstrom": 14.917, "positions_angstrom": {"Sb": [[2.578, 1.068, 14.807], [5.211, 10.944, 9.25], [5.087, 14.789, 11.738], [4.134, 0.401, 5.805], [7.905, 11.118, 0.745], [6.48, 6.708, 8.955], [10.585, 3.429, 11.817], [9.961, 5.979, 8.818], [10.529, 11.313, 1.948], [13.404, 4.403, 3.152], [4.956, 8.447, 10.778], [9.136, 8.548, 5.013], [9.787, 14.78, 8.282], [6.24, 2.37, 8.341], [2.68, 5.277, 7.786], [2.11, 7.525, 9.562], [5.852, 2.543, 2.998], [9.95, 3.458, 5.286], [1.986, 8.983, 14.717], [5.197, 7.131, 6.414], [5.121, 9.278, 3.176], [13.071, 13.235, 9.944], [13.905, 9.892, 11.048], [14.093, 8.959, 4.897], [14.628, 2.262, 6.07], [13.701, 1.918, 12.251], [11.428, 7.013, 12.394], [11.08, 13.778, 0.511], [1.528, 7.251, 2.092], [10.885, 2.371, 0.889], [10.88, 0.723, 4.653], [2.88, 12.17, 3.186], [4.281, 6.474, 2.475], [9.698, 10.592, 12.691], [7.214, 5.102, 2.707], [0.43, 12.909, 13.428], [4.938, 3.793, 13.545], [0.604, 4.163, 12.489], [12.687, 9.489, 0.444], [14.319, 8.333, 8.646], [13.11, 2.885, 9.452], [6.933, 12.5, 5.23], [3.703, 3.786, 1.249], [0.613, 13.867, 3.654], [1.286, 3.783, 4.142], [5.611, 7.416, 14.874], [8.721, 12.935, 11.319], [12.069, 11.39, 6.781]], "Te": [[0.984, 6.138, 5.625], [8.844, 5.69, 11.496], [3.932, 12.324, 5.879], [4.447, 10.227, 0.552], [10.869, 9.29, 10.467], [12.739, 5.677, 9.742], [0.787, 4.386, 0.38], [1.163, 14.658, 6.322], [0.995, 3.042, 8.666], [12.765, 7.657, 2.776], [9.753, 11.831, 4.618], [1.969, 9.392, 3.997], [0.362, 14.836, 10.714], [7.019, 9.425, 6.681], [3.015, 0.359, 2.821], [10.128, 4.651, 2.423], [12.557, 14.436, 7.355], [14.185, 7.963, 13.161], [7.169, 8.734, 12.477], [5.63, 0.994, 14.412], [7.488, 1.099, 10.576], [5.016, 4.482, 9.953], [2.679, 2.294, 12.038], [9.043, 12.084, 8.407], [4.55, 3.497, 5.311], [2.79, 12.269, 9.841], [3.982, 0.696, 8.641], [14.55, 0.276, 0.039], [6.384, 12.859, 2.462], [7.277, 0.373, 5.813], [11.527, 8.475, 6.779], [10.257, 7.968, 14.788], [14.799, 11.041, 7.813], [9.005, 2.12, 13.721], [3.27, 9.165, 7.559], [3.16, 13.352, 13.922], [9.631, 3.226, 8.301], [1.962, 10.388, 11.704], [11.06, 0.057, 10.922], [8.499, 13.7, 14.25], [7.974, 5.908, 5.614], [12.406, 4.77, 5.793], [13.259, 1.475, 3.321], [12.316, 4.48, 13.802], [7.663, 8.478, 2.226], [7.373, 5.086, 14.659], [0.439, 11.229, 0.944], [12.17, 11.928, 13.366], [13.332, 11.603, 4.194], [3.54, 6.553, 13.086], [9.161, 0.617, 2.417], [6.062, 12.068, 11.995]]}}, "structure_relaxed_by_dft": {"cubic_cell_side_angstrom": 15.205, "positions_angstrom": {"Sb": [[2.741, 0.972, 15.035], [5.187, 11.106, 9.406], [5.255, 14.95, 11.88], [4.229, 0.504, 5.883], [8.095, 11.379, 0.754], [6.551, 6.886, 9.161], [10.82, 3.447, 12.183], [10.291, 6.05, 9.082], [10.697, 11.412, 2.044], [13.481, 4.488, 3.329], [5.038, 8.611, 11.033], [9.278, 8.668, 5.188], [10.065, 15.082, 8.532], [6.389, 2.431, 8.564], [2.388, 5.475, 7.932], [2.043, 7.768, 9.757], [5.829, 2.734, 2.981], [9.942, 3.514, 5.392], [2.018, 9.182, 14.981], [5.392, 7.556, 6.607], [5.259, 9.495, 3.109], [13.386, 13.567, 10.071], [14.213, 10.135, 11.342], [14.451, 9.283, 4.968], [14.862, 2.286, 6.195], [14.066, 2.039, 12.676], [11.711, 7.116, 12.678], [11.332, 13.936, 0.711], [1.604, 7.432, 2.112], [10.961, 2.415, 0.989], [11.008, 0.81, 4.801], [2.919, 12.441, 3.157], [4.363, 6.73, 2.505], [9.926, 10.746, 12.971], [7.254, 5.353, 2.77], [0.48, 13.125, 13.725], [5.102, 3.793, 13.419], [0.79, 4.179, 12.997], [12.94, 9.584, 0.43], [14.559, 8.639, 8.878], [13.449, 2.972, 9.914], [6.882, 12.748, 5.144], [4.084, 4.135, 0.961], [0.781, 14.321, 3.555], [1.014, 4.179, 4.364], [5.747, 7.493, 15.064], [8.982, 13.101, 11.52], [12.194, 11.595, 6.701]], "Te": [[0.428, 6.328, 6.089], [9.136, 5.702, 11.726], [3.973, 12.573, 5.854], [4.562, 10.289, 0.463], [11.144, 9.403, 10.786], [13.073, 5.776, 9.991], [1.172, 4.123, 0.64], [1.183, 15.032, 6.299], [0.987, 3.107, 8.859], [13.198, 7.813, 2.899], [9.858, 11.996, 4.645], [2.024, 9.485, 4.03], [0.33, 15.171, 10.975], [7.245, 9.706, 6.924], [3.369, 0.147, 2.702], [10.107, 4.696, 2.535], [12.765, 14.663, 7.485], [14.448, 8.125, 13.395], [7.266, 8.847, 12.743], [5.8, 0.963, 14.432], [7.603, 1.146, 10.799], [5.06, 4.6, 9.978], [2.769, 2.318, 12.263], [9.31, 12.367, 8.632], [4.559, 3.49, 5.35], [2.871, 12.54, 10.114], [4.093, 0.757, 8.694], [15.057, 0.246, 0.079], [6.52, 13.138, 2.346], [7.213, 0.321, 5.706], [11.676, 8.67, 6.885], [10.56, 8.058, 15.112], [14.978, 11.273, 7.918], [9.117, 2.131, 14.066], [3.288, 9.442, 7.766], [3.248, 13.584, 14.108], [9.859, 3.347, 8.454], [1.958, 10.644, 11.97], [11.32, 0.09, 11.094], [8.873, 13.886, 14.528], [7.937, 6.087, 5.684], [12.426, 4.729, 5.936], [13.398, 1.487, 3.475], [12.59, 4.494, 14.147], [7.777, 8.609, 2.202], [7.413, 5.052, 15.006], [0.519, 11.377, 0.915], [12.387, 12.035, 13.765], [13.626, 11.907, 4.183], [3.679, 6.554, 13.268], [9.401, 0.48, 2.487], [6.326, 12.279, 12.227]]}}, "run_times": ["melt and quench on a learned NEP in LAMMPS, and an anneal on PET-MAD-S 1.6, 6 runs (100 atoms): 1,393 to 1,902 s each on 4 vCPUs (AMD EPYC).", "r²SCAN+rVV10 relaxation in VASP, 5 runs (100 atoms): 757 to 2,739 s each on 16 vCPUs (AMD EPYC).", "r²SCAN response to a field in VASP, 2 runs (100 atoms): 3,946 to 4,266 s each on 16 vCPUs (AMD EPYC).", "r²SCAN+rVV10 force constants in VASP, 2 runs (100 atoms): 602 to 1,017 s each on 16 vCPUs (AMD EPYC).", "r²SCAN+rVV10 elastic constants in VASP, 5 runs (100 atoms): 838 to 1,742 s each on 16 vCPUs (AMD EPYC, Intel Xeon).", "HSE06 levels in VASP, 3 runs (100 atoms): 186 to 257 s each on 16 vCPUs (AMD EPYC).", "r²SCAN optical spectrum in VASP, 3 runs (100 atoms): 931 to 998 s each on 16 vCPUs (AMD EPYC).", "r²SCAN response to a field in VASP, with no result: 12,854 s on 16 vCPUs (AMD EPYC)."]}